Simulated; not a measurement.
{"formula": "HfCoAs", "space_group": "Pnma", "property": "Seebeck coefficient against doping and temperature", "of": {"carriers": "electrons"}, "method": {"name": "Boltzmann equation at a constant relaxation time, on r²SCAN's bands with spin–orbit coupling", "program": "The DFT code and BoltzTraP2 26.3.1", "known_error": "In our tests on six undoped semimetals at 300 K, it had the wrong sign in four, and missed the measured coefficients by 9 to 177 μV/K. In later tests with the DFT code on ScAs and WSi₂, whose bands overlap by over 1 eV, it had the right signs, and missed their small coefficients by up to 7 μV/K. Our only test on a doped crystal whose bands overlap by over 0.1 eV in r²SCAN was Cu₃SbSe₄, which is really a semiconductor, and there it missed measured coefficients by up to 340 μV/K."}, "notes": ["BoltzTraP2 interpolated the bands from 659 k-points that symmetry leaves distinct, and misses further points near the edges by about 2 meV.", "Each mass is that of one parabolic band with as many electrons and the same conductivity or Seebeck coefficient. Those are of the electrons alone, and count the undoped crystal's own among them.", "The values without an axis are for grains of all orientations side by side.", "While one sign of carrier conducts, the coefficient depends on how the relaxation time changes with energy, and not on its length. The second set of values has scattering in proportion to the density of states, which in doped crystals missed measurements by more, nearly always falling short, and sometimes had the wrong sign. Among undoped semimetals it had the measured sign in CoSi, NbP, NbAs, TaAs and ScAs, but on r²SCAN's bands not in Fe₂VAl.", "Doping only moves the Fermi level in the static crystal's bands, which is crude at 10²¹ per cm³. Phonon drag and polarons are left out, and whether the crystal can be so doped or so heated isn't calculated.", "The remaining notes are on the crystal's structure and ground state.", "A real form can lie above another if it is made at high pressure or temperature. DFT can also misrank two forms, as r²SCAN puts rutile above anatase, and hcp Co above bcc.", "r²SCAN puts the magnetic metals Cr, Fe and Co too low in energy beside many of their compounds, so one that has been made can seem unstable, most of all where that element is among its competing phases."], "caution": "Some of these results are doubtful; see the notes after them.", "structure": {"cell": {"a": 6.431, "b": 3.797, "c": 7.195}, "sites": [["Hf", "4c", 0.0193, 0.25, 0.1875], ["Co", "4c", 0.1377, 0.25, 0.5637], ["As", "4c", 0.2683, 0.25, 0.8849]], "relaxed_in": "r²SCAN", "starting_structure": "a calculated one from the Materials Project"}, "values": {"net_doping_per_cm3": [1e+18, 1e+19, 1e+20, 1e+21], "seebeck_coefficient_microvolt_per_K": {"300 K": [-33, -35, -48, -32], "600 K": [-43, -44, -52, -66], "900 K": [-44, -44, -49, -75]}, "seebeck_coefficient_with_scattering_by_density_of_states_microvolt_per_K": {"300 K": [-30, -30, -28, -2], "600 K": [-46, -45, -42, -5], "900 K": [-40, -40, -38, -13]}, "seebeck_coefficient_by_axis_microvolt_per_K": {"a": {"300 K": [29, 28, 16, -37], "600 K": [20, 19, 9, -67], "900 K": [-1, -2, -9, -68]}, "b": {"300 K": [-29, -31, -47, -34], "600 K": [-42, -43, -51, -62], "900 K": [-37, -37, -41, -62]}, "c": {"300 K": [-93, -93, -88, -28], "600 K": [-80, -81, -84, -72], "900 K": [-76, -76, -80, -94]}}, "conductivity_over_relaxation_time_1e18_per_ohm_m_s": {"300 K": [12, 12, 14, 37], "600 K": [19, 19, 20, 34], "900 K": [26, 26, 27, 34]}, "conductivity_over_relaxation_time_by_axis_1e18_per_ohm_m_s": {"a": {"300 K": [9.0, 8.9, 8.5, 14], "600 K": [11, 11, 11, 14], "900 K": [14, 14, 14, 16]}, "b": {"300 K": [17, 17, 19, 54], "600 K": [27, 27, 28, 49], "900 K": [37, 37, 37, 47]}, "c": {"300 K": [10, 11, 14, 42], "600 K": [19, 19, 21, 39], "900 K": [27, 27, 28, 39]}}, "undoped_seebeck_coefficient_microvolt_per_K": {"300 K": -33, "600 K": -43, "900 K": -44}, "undoped_seebeck_coefficient_with_scattering_by_density_of_states_microvolt_per_K": {"300 K": -30, "600 K": -46, "900 K": -40}, "undoped_seebeck_coefficient_by_axis_microvolt_per_K": {"a": {"300 K": 29, "600 K": 20, "900 K": -1}, "b": {"300 K": -29, "600 K": -42, "900 K": -37}, "c": {"300 K": -93, "600 K": -80, "900 K": -76}}, "undoped_conductivity_over_relaxation_time_1e18_per_ohm_m_s": {"300 K": 12, "600 K": 19, "900 K": 26}, "undoped_conductivity_over_relaxation_time_by_axis_1e18_per_ohm_m_s": {"a": {"300 K": 9.0, "600 K": 11, "900 K": 14}, "b": {"300 K": 17, "600 K": 27, "900 K": 37}, "c": {"300 K": 10, "600 K": 19, "900 K": 27}}, "undoped_carriers_of_each_sign_per_cm3": {"300 K": 1e+20, "600 K": 2.9e+20, "900 K": 6e+20}, "fermi_level_above_the_conduction_band_bottom_eV": {"300 K": [0.06, 0.06, 0.08, 0.24], "600 K": [0.09, 0.09, 0.1, 0.21], "900 K": [0.11, 0.11, 0.12, 0.19]}, "conductivity_mass_in_electron_masses": {"300 K": [0.41, 0.42, 0.45, 0.77], "600 K": [0.61, 0.61, 0.62, 0.87], "900 K": [0.9, 0.91, 0.92, 1.1]}, "seebeck_mass_in_electron_masses": {"300 K": [1.2, 1.2, 1.2, 1.1], "600 K": [1.2, 1.2, 1.2, 1.4], "900 K": [1.5, 1.5, 1.5, 1.6]}, "highest_power_factor_over_relaxation_time_1e10_W_per_m_K2_s": {"300 K": 5.3, "600 K": 15, "900 K": 19}, "doping_at_that_power_factor_per_cm3": {"300 K": 4e+20, "600 K": 1e+21, "900 K": 1e+21}, "seebeck_coefficient_at_that_power_factor_microvolt_per_K": {"300 K": -48, "600 K": -66, "900 K": -75}, "overlap_of_these_bands_eV": 0.17}, "ground_state": {"method": "r²SCAN", "program": "dft", "energy_above_hull_meV_per_atom": 46, "magnetic_order": "none"}, "notes_on_the_results": {"notes": ["The undoped crystal's own electrons and holes change the coefficient by 10 μV/K or more up to 10²⁰ per cm³ at 300 K, up to 10²¹ at 600 K and up to 10²¹ at 900 K, and the second set's often at heavier doping and lower temperature too. Those values hang on the overlap, and on giving electrons and holes the same relaxation time. r²SCAN can close a real gap. HSE06 gives these bands no gap.", "The bands have an overlap of 0.17 eV, against an overlap of 0.20 eV without spin–orbit coupling. A narrow gap or an overlap can change much with the method, and these results with it.", "Within 0.3 eV of their bottom, the conduction bands have minima at a point near k = (0.35, 0, 0.4) (4 valleys) and at a point near k = (0, 0, 0.37) (2 valleys, 0.04 eV higher). Here k is in the reciprocal axes of the conventional cell. Valleys with a barrier of under 15 meV between them count as one.", "If the real crystal has a gap, even HSE06 may leave it too narrow or closed, since the structure was relaxed without one, which can move the bonds that set it.", "The undoped values hang on the overlap, and the coefficient above all on the assumption that electrons and holes have the same relaxation time.", "The highest power factor is sought among the dopings of 10¹⁷ to 10²¹ per cm³ that give the coefficient the carriers' own sign, and leave the Fermi level within 0.5 eV of the overlap. At 600 and 900 K it is still rising at one of those limits. At 300, 600 and 900 K its coefficient is under 100 μV/K in size, so the carriers' own conduction of heat would leave a poor thermoelectric.", "The remaining notes are on the crystal's structure and ground state.", "The crystal lies 46 meV per atom above another structure of this formula, one from Alexandria in space group F-43m.", "The ground state's bands, in r²SCAN, touch or overlap only slightly, and that functional can close a real gap."]}, "run_times": {"this_property": ["r²SCAN+SOC single point with band energies, 7 runs (12 atoms, 108 k-points): from 27 s (bands at 52 k-points) to 56 s (bands at 123 k-points) on 16 vCPUs (AMD EPYC), summing to 5.5 min.", "BoltzTraP2, band interpolation and Boltzmann transport (12 atoms, 14 bands, 659 irreducible k-points): 23 s on 4 vCPUs (Intel Xeon).", "BoltzTraP2, band interpolation and search for valleys (12 atoms, 14 bands, 659 irreducible k-points): 19 s on 4 vCPUs (Intel Xeon).", "Together these used 90 vCPU-minutes."]}}